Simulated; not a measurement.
{"formula": "Cu2ZnSnS4", "space_group": "I-4", "property": "point defect", "of": {"defect": "Al on Zn's site"}, "method": {"name": "r²SCAN supercell at one k-point, searched from several starting structures in PBEsol, corrected for its size, and set against HSE06's band edges", "program": "VASP 6.6.1, with our DFT code for the band edges and the permittivity, and pydefect 0.10.1 for the correction", "known_error": "Twenty donors' levels were 0.15 eV from measured ones on average, but the seven deeper than 0.1 eV were 0.4 off and the worst 1.4; formation energies were 0.5 eV off for Schottky and Frenkel pairs, nearly all in halides, and a like calculation of neutral oxygen vacancies was 0.8 eV off."}, "notes": ["A DX centre isn't ruled out, since the search has missed that deep state of charge −1 in other such donors. Only the nearest neighbours are listed, so longer bonds may be left out.", "The remaining notes are on the crystal's structure and ground state.", "r²SCAN puts Cu's and Ag's filled d levels too high, so such a compound's gap is typically 0.6 to 1.1 eV too narrow, and can close."], "caution": "Some of these results are doubtful; see the notes after them.", "values": {"host_band_gap_eV": 1.31, "stable_charges": [1, 0], "transition_levels": [{"charges": "+1/0", "above_valence_band_eV": 1.29, "below_conduction_band_eV": 0.02, "kind": "shallow donor"}], "formation_energy_with_fermi_level_at_valence_band_top_eV": {"+1": -0.24, "0": 1.05}, "formation_energy_with_fermi_level_in_mid_gap_eV": 0.41, "growth_for_these_energies": {"favours_the_defect": "most", "chemical_potentials_from_elements_at_0_K_eV": {"Al": -2.21, "Zn": -1.13}, "in_equilibrium_with": ["solid SnS from the Materials Project", "solid Cu₃SnS₄ from Alexandria", "solid CuAlS₂ from the Materials Project"]}}, "structure": {"cell": {"a": 5.414, "c": 10.823}, "sites": [["Cu", "2a", 0, 0, 0], ["Cu", "2c", 0, 0.5, 0.25], ["Zn", "2b", 0, 0, 0.5], ["Sn", "2d", 0, 0.5, 0.75], ["S", "8g", 0.2422, 0.2642, 0.3791]], "relaxed_in": "r²SCAN", "starting_structure": "a measured one from the Crystallography Open Database"}, "ground_state": {"method": "r²SCAN", "program": "our DFT code", "energy_above_hull_meV_per_atom": 2, "magnetic_order": "none"}, "notes_on_the_results": {"notes": ["Charges from +1 to −1 were calculated, in a supercell of 48 atoms whose images lie 10.1 Å apart. There, at one mean-value k-point, away from Γ, VASP relaxed seven defect structures with PBEsol, and then, with r²SCAN, the best at each charge that the defect held. A relaxation stops, often at its first step in the second functional, once it is predicted to gain under 4 meV more in the first or 8 meV in the second, and that gain is counted. One that runs out of steps may have up to 50 meV left. The size correction (after Kumagai and Oba) uses a static permittivity of 10.8 to 11.3 by axis, from our DFT code's perturbation theory with r²SCAN. That functional gives this crystal a direct gap of only 0.48 eV, so the permittivity is a rough one, from a coarse k-mesh that avoids the points of high symmetry.", "Aligned by the mean electrostatic potential, HSE06's valence-band top lies 0.68 eV below r²SCAN's, and its conduction-band bottom 0.13 eV above r²SCAN's, whose gap is 0.49 eV with the supercell's settings. These values leave out spin–orbit coupling, which hardly changes the ground state's gap. Unless it is said below, a deep level stays put while those edges move, so its depth changes by that edge's shift.", "The level (+1/0) is shallow: no deeper state of its electron was found by a search that began in PBEsol, and a hydrogen-like model with a calculated band mass of 0.15 free-electron masses binds it by roughly 0.017 eV.", "At a charge of +1, it has 4 S at 2.28 Å, where Zn had 4 S at 2.34 Å.", "These energies put the crystal 2 meV per atom above its competing phases of other formulas, which is within the functional's error, so it is taken as level with them, which narrows the chemical potentials' range or fixes them.", "With the Fermi level at the valence-band top, the formation energy is 3.02 eV at a charge of −1. By these runs that charge is never stable, and in a larger cell the defect may not keep it.", "With the Fermi level less than 0.24 eV above the valence-band top its energy is below zero, so it would form until it had pushed the Fermi level back."]}, "run_times": {"this_property": ["Our DFT code, HSE06 single point with band energies (8 atoms, 5×5×5 k-mesh, bands at 1 k-point): 61 s on 16 vCPUs (AMD EPYC).", "Our DFT code, r²SCAN single point with band energies (8 atoms, 128 k-points, bands at 4 k-points): 10 s on 4 vCPUs (AMD EPYC).", "Our DFT code, r²SCAN DFPT permittivity and Born charges with their ground state (8 atoms, 4×4×4 k-mesh): 4.4 min on 4 vCPUs (AMD EPYC).", "Our DFT code, r²SCAN DFPT Γ-point phonons with their ground state (8 atoms, 4×4×4 k-mesh): 4.3 min on 16 vCPUs (AMD EPYC).", "pydefect, finite-size charge corrections, 7 runs: 3 to 4 s each on 4 vCPUs (Intel Xeon), summing to 22 s.", "Its runs, timed or not, include those on the perfect crystal, and any on an element, but not those behind its hull of competing phases."]}}